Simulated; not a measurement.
{"formula": "Tl3YU2Te6", "space_group": "C2/m", "property": "refractive index and optical absorption", "method": {"name": "r²SCAN+rVV10 by independent particles, moved to HSE06's gap, without excitons, local fields, phonons or spin–orbit coupling", "program": "dft", "known_error": "We have no test on magnets, and in our tests on 54 other crystals with direct gaps over 1.2 eV, it missed the refractive index measured below the gap by 3% on average."}, "notes": ["Spin–orbit coupling, which is left out, splits a partly filled f shell, and may change the gap and this spectrum markedly.", "The onsets share the error of HSE06's gap. We have no test on such magnets, and in our tests on four magnetic dioxides of actinides HSE06 missed the measured gap by 0.3 eV on average.", "The remaining notes are on the crystal's structure and ground state.", "A partly filled 5f shell has several states in r²SCAN, and a calculation can end in one that is up to 0.1 eV per atom above the lowest, with another gap and another ranking of the magnetic orders.", "The ground state's moments on uranium are the spins alone, without the orbital moments that spin–orbit coupling brings. The real moments on uranium, and their order, may be quite different, or they may vanish.", "With moments on an open 5f shell, the gap in r²SCAN+rVV10 was typically one to two thirds of HSE06's in our tests, both without spin–orbit coupling, which may narrow them.", "With spin–orbit coupling a gap in r²SCAN+rVV10 is usually too narrow, so it needn't be nearer the real one than the gap without.", "r²SCAN+rVV10 can choose the wrong magnetic order, or give one to a crystal that really has none."], "caution": "Some of these results are doubtful; see the notes after them.", "values": {"refractive_index_at_long_wavelengths": 3.06, "electronic_permittivity": 9.35, "refractive_index_at_589_nm": 2.95, "refractive_index_at_589_nm_by_polarisation": {"at 37° from b": 2.69, "at 38° from a": 2.92, "nearly perpendicular to the ab plane": 3.27}, "birefringence_at_long_wavelengths": 0.226, "birefringence_at_589_nm": 0.572, "abbe_number": null, "onset_of_direct_absorption_at_1_per_μm_eV": 1.41, "onset_above_band_gap_eV": 0.14, "onset_of_direct_absorption_at_10_per_μm_eV": 1.51, "direct_absorption_at_589_nm_per_μm": 14, "efficiency_of_an_ideal_solar_cell_0.5_μm_thick_by_direct_absorption_percent": 28.7}, "structure": {"cell": {"a": 7.766, "b": 13.433, "c": 8.509, "beta": 107.69}, "sites": [["Tl", "2a", 0, 0, 0], ["Tl", "4g", 0, 0.3308, 0], ["Y", "2d", 0, 0.5, 0.5], ["U", "4h", 0, 0.166, 0.5], ["Te", "4i", 0.2472, 0, 0.7215], ["Te", "8j", 0.2363, 0.3364, 0.7191]], "relaxed_in": "r²SCAN+rVV10", "starting_structure": "a calculated one from the Alexandria database"}, "ground_state": {"method": "r²SCAN+rVV10", "program": "dft", "energy_above_hull_meV_per_atom": 3, "magnetic_order": "antiferromagnetic"}, "notes_on_the_results": {"notes": ["Every transition is moved up by 0.69 eV, which makes the least direct gap 1.41 eV, as in HSE06. The band gap in HSE06 is 1.27 eV, and without phonons nothing is absorbed between the two.", "The transition across r²SCAN+rVV10's least direct gap is weak: its Kane energy 2|p|²/m is 0.34 eV, as a mean over polarisations. That is summed over the 2 transitions within about 0.03 eV of the lowest. The first transition at that point whose mean Kane energy is 1 eV or more lies 2.22 eV higher. But absorption is strong just above that gap, so the transition across the least direct gap doesn't describe the edge.", "Some polarisation reaches 1 per μm at 1.41 eV, and at 1.61 eV all of them do, a spread of 0.20 eV. The first polarisation lies at 33° from a and the last perpendicular to the ab plane, 85° apart.", "Up to 8 eV, the mean ε₂, smoothed by 0.1 eV, has peaks of 5.6 at 1.6 eV and 17 at 5.0 eV.", "Light of 589 nm lies above the direct gap, so the index there is the real part of a complex one, which we haven't tested and which can change fast with the wavelength. The mean index rises by 0.0355 from 656 to 486 nm, for an Abbe number of 54.4, which doesn't count, since the crystal absorbs at or near those wavelengths.", "Sunlight (AM1.5G) offers 36.7 mA/cm² above the band gap of 1.27 eV, of which a film 500 nm thick on a mirror, with no reflection at its front, absorbs 32.1 by direct transitions. With only the radiative loss of a perfect absorber with that gap, a film's efficiency would be 28.7%.", "In a magnet one shift for all transitions is crude, and those within an ion's own shell, which colour many such crystals, are missing. Its magnetic order, with its orbitals, has less symmetry than the given structure, and so adds to any difference between polarisations. Domains, or warmth, would average that part out. With Tl and uranium, spin–orbit coupling could lower the edge by anything from almost nothing to about 1.2 eV, and no value from this spectrum is corrected for that. If p, d or f levels of Tl, uranium and Te form a band edge, spin–orbit coupling mixes them, which can brighten a weak or forbidden transition, though not one that parity forbids, and can shrink the spread between polarisations. r²SCAN+rVV10 misplaces the f levels of uranium, so the transitions from or to them are unreliable.", "The remaining notes are on the crystal's structure and ground state.", "The ground state's band edges weren't searched for again with spin–orbit coupling, so its gap with that may be too wide."]}, "run_times": {"this_property": ["HSE06 single point with band energies, 2 runs (24 atoms, 8 k-points, bands at 5 k-points, spin-polarised): 38 to 43 min each on 32 vCPUs (Intel Xeon).", "PBEsol+U single point, with its SCF unconverged (24 atoms, 4 k-points, spin-polarised): 5.2 min on 4 vCPUs (Intel Xeon).", "PBEsol+U single point, 2 runs (24 atoms, 4 k-points, spin-polarised): 57 s to 24 min each on 4 vCPUs (Intel Xeon).", "PBEsol+U search for the lowest filling of the orbitals (24 atoms, 4 k-points, spin-polarised, light settings): 11 min on 4 vCPUs (Intel Xeon).", "r²SCAN+rVV10 single point with independent-particle optics, with its SCF unconverged, 3 runs (24 atoms, 64 k-points, spin-polarised): from 11 min (1 k-point for the optics, 98 empty bands) to 20 min (202 empty bands) on 16 vCPUs, summing to 51 min.", "r²SCAN+rVV10 single point with independent-particle optics, 2 runs (24 atoms, 64 k-points, spin-polarised): 21 min (1 k-point for the optics, 98 empty bands) and 99 min (202 empty bands, k·p interpolation between the k-points) on 32 vCPUs (Intel Xeon).", "Together these used 124 vCPU-hours."]}}